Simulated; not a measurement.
{"material": "Pm-3m NbIr₃(100) on R-3m HgIn(01-12)", "family": "joints between two conductors", "design": {"substrate": "HgIn", "film": "NbIr3", "fit": 1}, "method": "One abrupt interface between two stoichiometric slabs in vacuum, at 0 K, with the film strained to the substrate. Indices are on the axes of each space group's standard setting. Each crystal was relaxed beforehand in r²SCAN+rVV10 in VASP. The learned potential PET-MAD ranked its faces and endings, and with D3 chose the arrangement, and but for magnetic metals and some other magnets set the film's thinning and inner displacements and each slab's far face, which DFT holds as they are. r²SCAN+rVV10 in our DFT code (PAW, 480 eV, dipole correction) relaxed up to 6 Å on each side of the interface, and the same atoms of each slab alone, for up to three pairs of endings. The values are those of the pair with the highest work of separation less the cost of its two cuts, which is the potential's less what the bare slabs gain in DFT.", "check_against_measurements": {"summary": "The works were compared with published values for 30 pairs. The 6 pairs of solid elements, whose values rest on estimated surface energies, were 0.27 J/m² off (root mean square), but the 24 of a metal on a carbide, nitride or boride, mostly measured as liquid drops and then raised by 28% (the median by which the solid metals' calculated surface energies exceed their liquids' measured surface tensions), were 1.3 J/m² too high on average, and their differences hardly beat predicting none (1.15 against 1.26 J/m²). The work functions of 41 faces, nearly all of elements, were 0.31 eV off, and 0.11 eV too low on average. Works between other compounds, and the distance, are unchecked. About a fifth of the library was added after this comparison: most of its magnets, ordered alloys and semimetals, every crystal of over 24 atoms, and those with Pr, Nd or a noble gas.", "properties": {"work of separation": {"bar": "missed, with an error in a change of 1.18 J/m², against a bar of 0.45 and 1.44 for predicting no change", "least_change_taken_as_resolved": "1.45 J/m²"}, "contact potential": {"bar": "missed, with an error in a change of 0.41 eV, against a bar of 0.30 and 0.82 for predicting no change", "least_change_taken_as_resolved": "0.45 eV"}}}, "warnings": ["Nothing tests how far the two crystals would react in time, or whether this interface could be grown. Other faces, endings or oxygen contents can give very different values."], "caution": "Some of these results are doubtful; see the notes after them.", "substrate": {"formula": "HgIn", "space_group": "R-3m", "lattice_lengths_A": [3.67, 3.67, 12.975], "face": "(01-12)", "cells_in_the_ending": 1, "outer_planes_before_relaxing": "HgIn, HgIn at 2.9 Å", "on_the_relaxed_bare_face": "each element's outermost atom lies at a depth of 0.0 Å for Hg and 0.3 Å for In", "bare_work_function_eV": 4.05}, "film": {"formula": "NbIr3", "space_group": "Pm-3m", "lattice_lengths_A": [3.888, 3.888, 3.888], "face": "(100)", "cells_in_the_ending": 1, "outer_planes_before_relaxing": "Ir₂, NbIr at 1.9 Å", "on_the_relaxed_bare_face": "each element's outermost atom lies at a depth of 0.0 Å for Ir and 1.8 Å for Nb", "note": "The lattice lengths are the unstrained crystal's, and the bare levels the strained film's.", "bare_work_function_eV": 5.02}, "fit": "7 cells of NbIr₃(100) on 6 of HgIn(01-12), with [021] along [4-1-3-1], in 106.0 Å² and 144 atoms; the film is strained by +4.0% and −3.6% in the plane and +0.1% along its normal", "values": {"work_of_separation_J_per_m2": 3.3, "shortest_distance_across_A": 2.7, "contact_potential_eV": 0.97}, "standard_errors": {}, "definitions": {"work_of_separation_J_per_m2": "The energy to part the interface into two relaxed slabs, with the film still strained.", "shortest_distance_across_A": "The shortest distance between an atom of the substrate and one of the film.", "contact_potential_eV": "The film's work function less the substrate's, on the bare faces that join."}, "search": ["the learned potential PET-MAD, with D3's dispersion, relaxed 32 placings of 2 pairs of endings, and has a work of separation of 3.23 J/m² for this one", "HgIn ends, before relaxing and in one cell of its face, in HgIn, HgIn at 2.9 Å", "NbIr₃ ends, before relaxing and in one cell of its face, in Ir₂, NbIr at 1.9 Å"], "other_endings": ["in the same DFT with NbIr₃ ending in NbIr, Ir₂ at 1.9 Å, which ranks 0.33 J/m² behind: contact potential +1.02 eV and work of separation 2.94 J/m², with a bare work function of 5.07 eV for NbIr₃ and Ir–In nearest across (its joined cell's furthest atom, of In, moved 1.98 Å; less sure, for a rearranged joined cell and a slab that may have changed form)"], "bonding": "shortest distance across 2.70 Å (Ir–In, the film's atom first); contacts within 1.17 times their covalent radii and 0.7 Å of both atoms' shortest: Ir–In 22.6 per nm² at 2.70–3.03 Å, Ir–Hg 11.3 per nm² at 2.74–2.84 Å", "structure": {"cell_A": [[7.34, 4.816, 0.0], [-7.34, 9.632, 0.0], [0.0, 0.0, 38.4]], "symbols": "Hg In Hg In Hg In Hg In Hg In Hg In Hg In Hg In Hg In Hg In Hg In Hg In Hg In Hg In Hg In Hg In Hg In Hg In Hg In Hg In Hg In Hg In Hg In Hg In Hg In Hg In Hg In Hg In Hg In Hg In Nb Ir Ir Ir Nb Ir Ir Ir Nb Ir Ir Ir Nb Ir Ir Ir Nb Ir Ir Ir Nb Ir Ir Ir Nb Ir Ir Ir Nb Ir Ir Ir Nb Ir Ir Ir Nb Ir Ir Ir Nb Ir Ir Ir Nb Ir Ir Ir Nb Ir Ir Ir Nb Ir Ir Ir Nb Ir Ir Ir Nb Ir Ir Ir Nb Ir Ir Ir Nb Ir Ir Ir Nb Ir Ir Ir Nb Ir Ir Ir Nb Ir Ir Ir", "substrate_atoms": 60, "positions_from_the_learned_potential_A": [[-3.66, 9.4, 7.62], [-1.82, 6.99, 7.94], [-1.85, 5.49, 10.58], [-3.68, 7.92, 10.66], [-3.67, 6.84, 13.42], [-1.84, 9.24, 13.42], [-2.41, 8.49, 16.25], [-3.86, 5.61, 16.0], [-3.78, 5.44, 18.74], [-2.81, 8.53, 19.1], [3.68, 4.58, 7.62], [-1.82, 11.81, 7.94], [-1.85, 10.3, 10.58], [3.66, 3.11, 10.66], [-3.67, 11.65, 13.42], [5.5, 4.43, 13.42], [-2.07, 12.99, 16.28], [-4.27, 10.87, 16.15], [-4.18, 11.19, 18.92], [-1.24, 11.94, 19.09], [0.01, 4.58, 7.62], [1.85, 2.18, 7.94], [-5.52, 10.3, 10.58], [-0.01, 3.11, 10.66], [-0.0, 2.02, 13.42], [1.84, 4.43, 13.42], [1.27, 3.69, 16.28], [-0.13, 0.82, 16.0], [-0.07, 0.64, 18.75], [0.87, 3.72, 19.12], [0.01, 9.4, 7.62], [1.85, 6.99, 7.94], [1.82, 5.49, 10.58], [-0.01, 7.92, 10.66], [-0.0, 6.84, 13.42], [1.84, 9.24, 13.42], [1.55, 8.15, 16.34], [-0.64, 6.03, 16.11], [-0.62, 6.33, 18.88], [2.42, 7.1, 19.11], [0.01, 14.21, 7.62], [1.85, 11.81, 7.94], [1.82, 10.3, 10.58], [-0.01, 12.74, 10.66], [-0.0, 11.65, 13.42], [-5.5, 9.24, 13.42], [-5.6, 8.08, 16.27], [-0.28, 10.63, 16.23], [0.28, 9.38, 18.81], [-5.7, 7.81, 19.15], [3.68, 9.4, 7.62], [5.52, 6.99, 7.94], [5.49, 5.49, 10.58], [3.66, 7.92, 10.66], [3.67, 6.84, 13.42], [-1.84, 4.43, 13.42], [-1.94, 3.24, 16.24], [3.37, 5.83, 16.22], [4.08, 4.62, 18.77], [-2.03, 3.0, 19.13], [-1.02, 11.96, 30.78], [-3.64, 11.26, 30.78], [4.74, 3.35, 28.89], [-2.07, 10.23, 28.91], [-1.02, 11.95, 26.89], [-3.65, 11.27, 26.94], [4.74, 3.35, 25.01], [-2.07, 10.23, 25.02], [-1.02, 11.96, 22.98], [-3.62, 11.25, 23.05], [4.71, 3.37, 21.19], [-2.07, 10.23, 21.12], [3.17, 4.39, 30.78], [0.55, 3.69, 30.78], [1.59, 5.41, 28.89], [2.12, 2.66, 28.91], [3.17, 4.39, 26.89], [0.55, 3.7, 26.94], [1.6, 5.42, 25.02], [2.12, 2.66, 25.0], [3.15, 4.4, 23.0], [0.53, 3.69, 23.05], [1.6, 5.42, 21.17], [2.14, 2.65, 21.22], [0.03, 6.45, 30.78], [-2.6, 5.76, 30.78], [-1.55, 7.48, 28.89], [-1.03, 4.72, 28.91], [0.02, 6.45, 26.89], [-2.6, 5.76, 26.94], [-1.55, 7.48, 25.02], [-1.03, 4.73, 25.01], [0.05, 6.43, 23.01], [-2.59, 5.75, 23.05], [-1.53, 7.47, 21.23], [-1.04, 4.72, 21.14], [-3.12, 8.52, 30.78], [-5.74, 7.82, 30.78], [-4.7, 9.54, 28.89], [-4.17, 6.79, 28.91], [-3.12, 8.51, 26.89], [-5.74, 7.83, 26.94], [-4.69, 9.54, 25.02], [-4.17, 6.8, 25.0], [-3.14, 8.51, 22.99], [-5.74, 7.82, 23.02], [-4.7, 9.55, 21.17], [-4.13, 6.78, 21.14], [1.07, 0.95, 30.78], [5.79, 5.07, 30.78], [-0.5, 1.97, 28.89], [0.02, 13.67, 28.91], [1.07, 0.95, 26.89], [5.79, 5.07, 26.94], [-0.5, 1.98, 25.01], [0.02, 13.67, 25.0], [1.08, 0.93, 23.0], [5.79, 5.08, 23.04], [-0.47, 1.96, 21.17], [-0.0, 13.68, 21.14], [-2.07, 3.01, 30.78], [2.65, 7.13, 30.78], [3.69, 8.85, 28.89], [4.22, 6.1, 28.91], [-2.07, 3.01, 26.89], [2.64, 7.14, 26.94], [3.69, 8.86, 25.01], [4.22, 6.11, 25.01], [-2.08, 3.01, 22.97], [2.66, 7.14, 23.04], [3.67, 8.86, 21.16], [4.23, 6.1, 21.13], [2.12, 9.89, 30.78], [-0.5, 9.2, 30.78], [0.55, 10.92, 28.89], [1.07, 8.16, 28.91], [2.12, 9.89, 26.89], [-0.5, 9.2, 26.94], [0.55, 10.92, 25.01], [1.07, 8.17, 25.0], [2.12, 9.89, 22.98], [-0.52, 9.22, 23.05], [0.56, 10.92, 21.16], [1.04, 8.18, 21.18]], "relaxed_positions_A": [[-3.66, 9.4, 7.62], [-1.82, 6.99, 7.94], [-1.85, 5.49, 10.58], [-3.68, 7.92, 10.66], [-3.67, 6.84, 13.42], [-1.84, 9.24, 13.42], [-2.35, 8.36, 16.23], [-3.89, 5.67, 16.02], [-3.8, 5.42, 18.78], [-2.84, 8.58, 19.11], [3.68, 4.58, 7.62], [-1.82, 11.81, 7.94], [-1.85, 10.3, 10.58], [3.66, 3.11, 10.66], [-3.67, 11.65, 13.42], [5.5, 4.43, 13.42], [-2.1, 12.95, 16.26], [-4.17, 10.76, 16.13], [-4.31, 11.18, 18.89], [-1.29, 11.91, 19.09], [0.01, 4.58, 7.62], [1.85, 2.18, 7.94], [-5.52, 10.3, 10.58], [-0.01, 3.11, 10.66], [0.0, 2.02, 13.42], [1.84, 4.43, 13.42], [1.28, 3.54, 16.26], [-0.22, 0.84, 16.01], [-0.17, 0.61, 18.77], [0.85, 3.75, 19.12], [0.01, 9.4, 7.62], [1.85, 6.99, 7.94], [1.82, 5.49, 10.58], [-0.01, 7.92, 10.66], [0.0, 6.84, 13.42], [1.84, 9.24, 13.42], [1.57, 8.13, 16.33], [-0.53, 5.92, 16.08], [-0.71, 6.32, 18.85], [2.37, 7.1, 19.11], [0.01, 14.21, 7.62], [1.85, 11.81, 7.94], [1.82, 10.3, 10.58], [-0.01, 12.74, 10.66], [0.0, 11.65, 13.42], [-5.5, 9.24, 13.42], [-5.68, 8.12, 16.27], [-0.27, 10.58, 16.2], [0.26, 9.37, 18.84], [-5.73, 7.81, 19.15], [3.68, 9.4, 7.62], [5.52, 6.99, 7.94], [5.49, 5.49, 10.58], [3.66, 7.92, 10.66], [3.67, 6.84, 13.42], [-1.84, 4.43, 13.42], [-2.06, 3.25, 16.21], [3.36, 5.76, 16.19], [4.0, 4.58, 18.8], [-2.05, 2.99, 19.13], [-1.02, 11.96, 30.8], [-3.64, 11.26, 30.79], [4.74, 3.35, 28.91], [-2.07, 10.23, 28.93], [-1.02, 11.96, 26.91], [-3.65, 11.27, 26.96], [4.74, 3.36, 25.02], [-2.07, 10.24, 25.03], [-1.01, 11.97, 22.98], [-3.62, 11.26, 23.06], [4.72, 3.37, 21.22], [-2.07, 10.24, 21.16], [3.17, 4.39, 30.8], [0.55, 3.7, 30.79], [1.6, 5.42, 28.91], [2.12, 2.66, 28.93], [3.17, 4.39, 26.91], [0.55, 3.7, 26.96], [1.6, 5.42, 25.02], [2.12, 2.67, 25.02], [3.15, 4.39, 23.0], [0.53, 3.7, 23.06], [1.59, 5.42, 21.19], [2.13, 2.66, 21.23], [0.03, 6.45, 30.8], [-2.6, 5.76, 30.79], [-1.55, 7.48, 28.91], [-1.03, 4.73, 28.93], [0.02, 6.45, 26.91], [-2.6, 5.76, 26.96], [-1.55, 7.48, 25.02], [-1.03, 4.73, 25.03], [0.04, 6.45, 23.0], [-2.59, 5.75, 23.05], [-1.53, 7.48, 21.24], [-1.03, 4.73, 21.16], [-3.12, 8.52, 30.8], [-5.74, 7.82, 30.79], [-4.7, 9.55, 28.91], [-4.17, 6.79, 28.93], [-3.12, 8.52, 26.91], [-5.74, 7.83, 26.96], [-4.7, 9.55, 25.02], [-4.17, 6.8, 25.02], [-3.14, 8.51, 22.98], [-5.74, 7.83, 23.04], [-4.7, 9.55, 21.18], [-4.15, 6.79, 21.17], [1.07, 0.95, 30.8], [5.79, 5.07, 30.79], [-0.5, 1.98, 28.91], [0.02, 13.67, 28.93], [1.07, 0.95, 26.91], [5.79, 5.08, 26.96], [-0.5, 1.98, 25.02], [0.02, 13.67, 25.02], [1.08, 0.94, 22.99], [5.78, 5.08, 23.04], [-0.47, 1.98, 21.19], [0.01, 13.68, 21.17], [-2.07, 3.01, 30.8], [2.65, 7.14, 30.79], [3.69, 8.86, 28.91], [4.22, 6.1, 28.93], [-2.07, 3.01, 26.91], [2.64, 7.14, 26.96], [3.7, 8.86, 25.02], [4.22, 6.11, 25.02], [-2.07, 3.01, 22.96], [2.66, 7.14, 23.05], [3.67, 8.86, 21.18], [4.22, 6.11, 21.15], [2.12, 9.89, 30.8], [-0.5, 9.2, 30.79], [0.55, 10.92, 28.91], [1.07, 8.17, 28.93], [2.12, 9.89, 26.91], [-0.5, 9.2, 26.96], [0.55, 10.93, 25.02], [1.07, 8.17, 25.01], [2.11, 9.89, 22.98], [-0.52, 9.22, 23.06], [0.56, 10.92, 21.18], [1.06, 8.19, 21.21]], "largest_force_eV_per_A": 0.025}, "notes_on_the_results": {"warnings": ["The joined cell has rearranged, moving an atom of Hg in HgIn by 1.7 Å, and another search could end elsewhere.", "In the joined cell, through much of the slab of HgIn, some distances between neighbours have changed by about 0.3 Å beyond any strain, so it may no longer have the structure that is named."]}, "run_times": ["structure search with the learned potential PET-MAD and D3 (144 atoms): 345 s on 16 vCPUs (AMD EPYC).", "r²SCAN+rVV10 relaxation of a slab in our DFT code, 5 runs (60 to 144 atoms): 90 to 372 s each on 16 vCPUs (AMD EPYC, Intel Xeon).", "r²SCAN+rVV10 single point of a slab in our DFT code, 2 runs (144 atoms): 208 to 218 s each on 60 vCPUs (Intel Xeon).", "r²SCAN+rVV10 single point of a slab in our DFT code, 3 runs (60 to 84 atoms): 109 to 177 s each on 16 vCPUs (AMD EPYC)."]}